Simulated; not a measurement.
{"formula": "C26H22Cl2IrN6", "space_group": "P-1", "property": "Bader charges", "method": {"name": "r²SCAN+rVV10, with Bader's analysis of the density", "program": "our DFT code", "known_error": "In our tests on over 100 crystals, our DFT code's and VASP's mean charges of an element differed by 0.01 e in the median, and by about 0.3 e at most, in perchlorates, where our DFT code's match a calculation with all the electrons."}, "notes": ["Sites are numbered by element in the order of the structure's list, and are given only where an element's atoms differ by 0.05 e or more.", "A Bader charge is not an oxidation state: in a salt it's usually smaller, and in an alloy it also counts how the atoms share the space.", "Our own script averages the atoms' charges, and gives any maximum of the density on a bond between two like atoms of a non-metal or metalloid to those atoms.", "The values leave out spin–orbit coupling.", "The remaining notes are on the crystal's structure and ground state.", "r²SCAN+rVV10 can choose the wrong magnetic order, or give one to a crystal that really has none."], "caution": "The crystal's structure or ground state is in some doubt; see the notes after the results.", "values": {"mean_charges_e": {"Ir": 1.39, "C": 0.09, "N": -0.82, "H": 0.1, "Cl": -0.54}, "charges_of_unlike_sites_e": {"C1": 1.12, "C2": -0.03, "C3": 0.0, "C4": -0.04, "C5": -0.03, "C6": -0.03, "C7": -0.04, "C8": -0.03, "C9": 0.36, "C10": -0.02, "C11": -0.02, "C12": -0.01, "C13": -0.03, "N1": -0.61, "N2": -0.63, "N3": -1.21, "H1": 0.06, "H2": 0.09, "H3": 0.06, "H4": 0.06, "H5": 0.45, "H6": 0.06, "H7": 0.05, "H8": 0.05, "H9": 0.08, "H10": 0.04, "H11": 0.1}, "mean_basin_volumes_Å3": {"Ir": 13.6, "C": 11.0, "N": 12.8, "H": 6.4, "Cl": 30.6}}, "structure": {"cell": {"a": 6.078, "b": 10.412, "c": 10.894, "alpha": 67.32, "beta": 79.95, "gamma": 70.83}, "sites": [["Ir", "1a", 0, 0, 0], ["C", "2i", 0.0479, 0.1593, 0.1482], ["C", "2i", 0.0643, 0.2541, 0.3222], ["C", "2i", 0.1059, 0.2619, 0.1893], ["C", "2i", 0.1267, 0.3472, 0.3632], ["C", "2i", 0.2059, 0.3676, 0.0977], ["C", "2i", 0.2186, 0.2374, 0.7323], ["C", "2i", 0.2296, 0.4506, 0.2718], ["C", "2i", 0.2668, 0.4614, 0.1389], ["C", "2i", 0.2654, 0.0965, 0.7327], ["C", "2i", 0.3593, 0.3232, 0.6533], ["C", "2i", 0.4091, 0.8705, 0.4243], ["C", "2i", 0.4505, 0.043, 0.6527], ["C", "2i", 0.453, 0.7306, 0.4242], ["N", "2i", 0.0978, 0.9168, 0.7688], ["N", "2i", 0.1251, 0.0089, 0.8147], ["N", "2i", 0.1324, 0.1321, 0.0384], ["H", "2i", -0.0121, 0.1719, 0.3929], ["H", "2i", 0.07, 0.2787, 0.7915], ["H", "2i", 0.098, 0.338, 0.4669], ["H", "2i", 0.2327, 0.3786, -0.0064], ["H", "2i", 0.269, 0.1702, 0.9877], ["H", "2i", 0.2786, 0.5242, 0.3029], ["H", "2i", 0.2649, 0.9133, 0.4851], ["H", "2i", 0.3219, 0.4323, 0.6537], ["H", "2i", 0.3394, 0.5453, 0.0673], ["H", "2i", 0.3411, 0.6641, 0.4844], ["H", "2i", 0.4844, 0.9334, 0.6549], ["Cl", "2i", 0.3354, 0.8063, 0.0785]], "relaxed_in": "r²SCAN+rVV10", "starting_structure": "a measured one from the Crystallography Open Database"}, "ground_state": {"method": "r²SCAN+rVV10", "program": "our DFT code", "energy_above_hull_meV_per_atom": 247, "magnetic_order": "ferromagnetic", "kind_of_order_is_decided_in_this_method": false}, "notes_on_the_results": {"notes": ["The basins leave out 4% of the cell, where the density is under 0.001 electrons per bohr³.", "The remaining notes are on the crystal's structure and ground state.", "Its volume ends 5% smaller than in the measured structure from which it began. The calculation leaves out thermal and zero-point expansion.", "The magnetic order is undecided, since no order with opposed spins was tried.", "In r²SCAN+rVV10, a gap as narrow as this crystal's is often half the real one, or less."]}, "run_times": {"this_property": ["Our DFT code, r²SCAN+rVV10 single point with Bader charges (57 atoms, 72 k-points, spin-polarised): 2.2 min on 16 vCPUs (Intel Xeon)."]}}